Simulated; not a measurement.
{"property": "capture of carriers at a defect's level", "host": "α-quartz SiO₂", "formula": "SiO2", "space_group": "P3_221", "defect": "Al on a site of Si next to Al on a site of Si", "symbol": "Al_Si–Al_Si", "level": "(+1/0)", "series": ["Capture at the levels of Al_Si–Al_Si in α-quartz SiO₂", "Capture at the (+1/0) level of Al_Si in α-quartz SiO₂, alone and with a neighbouring defect"], "method": "Every value is calculated by DFT, and not measured, in our plane-wave PAW DFT code. Each is under its method's name: the screened hybrid HSE06; DD-r²SCAN, which is r²SCAN with a share of 1/ε∞ = 0.417 of unscreened exact exchange; the middle-range hybrid HISS; or plain r²SCAN, whose gap is too narrow. The cell has 144 sites, on r²SCAN's lattice, with one mean-value k-point and smooth cutoffs centred on 510 eV (HSE06 and HISS) and 540 eV (DD-r²SCAN and r²SCAN). Each charge's start came from a search of many sites, shapes and spins in r²SCAN and HSE06, on an earlier build, or from further HSE06 relaxations that bettered it. HSE06 relaxed those starts. To find two states that a downhill path joins, one charge's structure is then given the other charge and relaxed. Each method relaxed both states at those spins, and followed each along the line through the minima, with closed shells kept unpolarised. Lower electronic states were searched for at both minima's structures, and not at the other points. The points take a looser SCF tolerance than the default, which moved a test's energy by under 0.2 meV. Where the carrier leaves its orbital on the defect, the difference of the two curves is extended as a straight line. Levels have Kumagai and Oba's correction (Phys. Rev. B 89, 195205), and count from that method's own band edges. The ions beyond the cell are added, as a second vibration that a point charge displaces, to the relaxation energies, Huang–Rhys factors, light, barriers and cross-sections. Cross-sections follow Alkauskas, Yan and Van de Walle (Phys. Rev. B 90, 075202), on each method's anharmonic curves. All take HSE06's electron–phonon coupling with the bands within 26 meV of the edge, uncorrected for the cell's charge, and a point charge's Sommerfeld factor at HSE06's harmonic mean mass. That analysis is by our own code. There is no spin–orbit coupling, dispersion term, vibrational entropy or narrowing of the gap by vibrations.", "lab_check": {"result": "This kind missed most of the marks that were set before it was compared with measurements. Only its levels passed. The figures are HSE06's, mostly for Si, Ge and GaN, and no gate oxide or silicon nitride was checked.", "levels": "Passed in HSE06 and DD-r²SCAN, and missed in the other two. 55 of 57 were found, and missed by 0.13 eV on average (10% of the gap), and by up to 0.67. DD-r²SCAN's missed by 0.13, HISS's by 0.18 and r²SCAN's by 0.28. Differences within a host missed by 0.14 eV, which is 90% of their mean size, though those over 0.2 eV had the right sign in 93% of pairs. The only three in oxides (Ga₂O₃ and ZnO) were all about 0.4 eV too shallow (34 to 71% of their depth). HSE06's gaps of GaN and AlN are 8% too narrow, and the other hybrids' 5 to 16% too wide. Oxides' gaps may be further off.", "relaxation_energies": "Missed. 20 were too large by 0.17 eV on average (53% of the measured mean), as an offset and not a factor, and the other hybrids' were larger still. In GaN about 0.07 eV of that comes from how the measured ones are defined. Changes within a host were good to 28%, and those over 0.1 eV had the right sign in 96% of pairs. Ten phonon energies were 37% too low, largely as they leave out the ions beyond the cell.", "light": "Missed. All 16 energies were too low, by 0.45 eV on average (17%; DD-r²SCAN's missed by 12% and HISS's by 11%) and by up to 1.3 in ZnO, though changes over 0.2 eV within a host all had the right sign. Ten widths in GaN were within 11% on average, but their order was unreliable.", "cross_sections": "Missed badly. 30 of 44 got a value. The 16 that release under three times their relaxation energy were off by a median factor of 10, and by up to 10⁵. The other 14 were off by a median factor of about 6,000, and by up to 10¹⁰ or more, nearly all too low, as were all 7 at attractive centres.", "barriers": "Missed. The cross-sections' own had a value for only 11, which missed by 0.02 eV on average, or as much as their size. Of the 16 classical barriers on the curves, 8 were under 0.1 eV, and the rest were 0.12 to 2.3 eV. So a high barrier or a small cross-section here doesn't show that the real capture is slow."}, "known_error": "A random sample, of 69 levels of 25 defects, was repeated in HSE06 in a cell about twice as large, at one k-point. In gaps over 2 eV the levels moved by 0.3% of the gap on average, the relaxation energies by 1.5% of their mean and the barriers by 5% of theirs. In narrower gaps those were 1.3%, 7% and 27%, the last mostly in a few cases. Cross-sections typically moved under twofold, but at worst by over 10⁵ (in Ge). By the later, fuller set of those repeats, about one in nine distances between the minima, and one in seven Huang–Rhys factors, moved by 10% or more. Searching 26 crossings in all coordinates changed their barriers by about 20% of their mean, and lowered 5 by over 0.1 eV. In a small cell, VASP's HSE06 repeated 172 sums of the two relaxation energies to 0.3% of their mean in the wider gaps, and to 0.5% in the narrower. In one more it ended in another electronic state, and was 55% higher. A barrier that rests on an extended curve is rough. Searching 61 defects again, with three times the random moves, found a lower state at 7 of their 183 stable charges (4%).", "definitions": "Q is the mass-weighted distance along the straight line from the higher charge's minimum (x = 0) to the lower's (x = 1). A charge's relaxation energy is its energy at the other's structure above its own minimum. Its phonon energy is from the cell's curvature along Q about that minimum, and its Huang–Rhys factor counts the phonons in its relaxation. A barrier on the curves is the least classical energy at which the two states meet, with the carrier at its band's edge. Tunnelling or a crossing off the line can make a real activation energy far lower, and a repulsive centre's field adds to it. Marcus's is (released − λ)²/4λ, for the mean relaxation energy λ, where the two are within twofold. A capture is inverted if it releases more than the final charge's relaxation energy. Light's energies are vertical ones, between the level and that band's edge. They're given where they lie in the gap and both charges keep the carrier on the defect, and don't show that it glows. A width is at half height, for a Gaussian. It takes one vibration along the line for all those in the cell, and so is narrower than they would give wherever soft and stiff ones both take part. A cross-section is for direct capture by many phonons alone, into one final structure, and is the coefficient over √(3kT/m), with the density-of-states mass. It leaves out capture through excited or hydrogen-like states, other vibrations, Auger capture and light, so a real one can be far larger. The carrier is taken to be in its band, though many oxides trap holes by themselves. A host's atom between the sites, with an empty site beside it, has sometimes just swung aside by about 1 Å, with its bonds whole. A small v is a vacancy.", "notes_with_values_in_HSE06_unless_they_name_another_method": ["Some of these results are doubtful; see the notes after them."], "band_gap_eV": {"HSE06": 7.82, "DD-r²SCAN": 10.58, "HISS": 8.97, "r²SCAN": 6.61}, "level_above_valence_band_eV": {"HSE06": 0.24, "DD-r²SCAN": 1.85, "HISS": 0.74, "r²SCAN": -0.14}, "distance_between_the_minima_u½Å": {"HSE06": 3.02, "DD-r²SCAN": 2.46, "HISS": 2.49, "r²SCAN": 1.13}, "longest_move_of_an_atom_Å": {"HSE06": 0.23, "DD-r²SCAN": 0.21, "HISS": 0.21, "r²SCAN": 0.09}, "part_of_each_relaxation_energy_from_ions_beyond_the_cell_eV": 0.33, "states": [{"charge": 1, "net_spin_μB": 1, "structure_in_HSE06": "One Al lies 0.36 Å from a 4-fold site of Si, with 4 O at 1.65 to 1.88 Å. One Al lies 0.41 Å from a 4-fold site of Si, with 4 O at 1.64 to 1.83 Å. Those two atoms are 3.22 Å apart. Of the host's other atoms, these have drawn together: O–O from 2.65 to 1.49 Å.", "relaxation_is_a_rough_one_from_an_extended_curve_in": "HSE06, HISS and r²SCAN", "relaxation_energy_eV": {"HSE06": 0.97, "DD-r²SCAN": 1.49, "HISS": 1.33, "r²SCAN": 0.42}, "phonon_energy_meV": {"HSE06": 25, "DD-r²SCAN": 39, "HISS": 38, "r²SCAN": 21}, "Huang_Rhys_factor": {"HSE06": 28.0, "DD-r²SCAN": 32.0, "HISS": 29.0, "r²SCAN": 6.7}}, {"charge": 0, "net_spin_μB": 0, "structure_in_HSE06": "One Al lies 0.30 Å from a 4-fold site of Si, with 4 O at 1.68 to 1.98 Å. One Al lies 0.40 Å from a 4-fold site of Si, with 4 O at 1.65 to 1.83 Å. Those two atoms are 3.29 Å apart. Of the host's other atoms, these have drawn together: O–O from 2.65 to 1.50 Å.", "relaxation_energy_eV": {"HSE06": 1.34, "DD-r²SCAN": 1.79, "HISS": 1.73, "r²SCAN": 0.48}, "phonon_energy_meV": {"HSE06": 30, "DD-r²SCAN": 48, "HISS": 47, "r²SCAN": 31}, "Huang_Rhys_factor": {"HSE06": 36.0, "DD-r²SCAN": 33.0, "HISS": 33.0, "r²SCAN": 7.4}}], "electron_capture": {"reaction": "Al_Si–Al_Si(+1) + e⁻ → Al_Si–Al_Si(0)", "centre": "attractive", "energy_released_eV": {"HSE06": 7.58, "DD-r²SCAN": 8.73, "HISS": 8.24, "r²SCAN": 6.75}, "barrier_rests_on_an_extended_curve_in": "r²SCAN", "barrier_on_the_curves_eV": {"HSE06": "over 2.5", "DD-r²SCAN": "over 2.5", "HISS": "over 2.5", "r²SCAN": "over 2.5"}, "Marcus's_barrier_eV": {"HSE06": "over 2.5", "DD-r²SCAN": "over 2.5", "HISS": "over 2.5", "r²SCAN": "over 2.5"}, "emitted_light_eV": {"HSE06": 6.24, "DD-r²SCAN": 6.94, "HISS": 6.51, "r²SCAN": 6.27}, "its_width_at_0_K_eV": {"HSE06": 0.66, "DD-r²SCAN": 0.76, "HISS": 0.75, "r²SCAN": 0.51}, "absorbed_light_that_frees_the_carrier_eV": {"DD-r²SCAN": 10.22}, "doubts_on_the_cross_section": "In HSE06 the capture releases over three times its relaxation energy, where one vibration gives far too little, and other routes usually take over. An attractive centre often captures much faster through its hydrogen-like states.", "direct_multiphonon_cross_section_at_300_K_cm²": {"HSE06": "under 1e-24", "DD-r²SCAN": "under 1e-24", "HISS": "under 1e-24", "r²SCAN": "under 1e-24"}, "in_HSE06": {"coupling_eV_per_u½Å": 0.0054, "coupling_taken_at": "Al_Si–Al_Si(+1)", "Sommerfeld_factor_at_300_K": 25.0}}, "hole_capture": {"reaction": "Al_Si–Al_Si(0) + h⁺ → Al_Si–Al_Si(+1)", "centre": "neutral", "energy_released_eV": {"HSE06": 0.24, "DD-r²SCAN": 1.85, "HISS": 0.74, "r²SCAN": -0.14}, "barrier_rests_on_an_extended_curve_in": "HSE06, DD-r²SCAN and HISS", "barrier_on_the_curves_eV": {"DD-r²SCAN": 0.03, "HISS": 0.08}, "Marcus's_barrier_eV": {"HSE06": 0.18, "DD-r²SCAN": 0.01, "HISS": 0.1, "r²SCAN": 0.19}, "emitted_light_eV": {"DD-r²SCAN": 0.36}, "absorbed_light_that_frees_the_carrier_eV": {"HSE06": 1.58, "DD-r²SCAN": 3.64, "HISS": 2.46, "r²SCAN": 0.34}, "direct_multiphonon_cross_section_at_300_K_cm²": {"HSE06": 1.3e-16, "DD-r²SCAN": 6.4e-15, "HISS": 1e-15, "r²SCAN": 1.3e-18}, "its_range_among_the_hybrids_in_decades": 1.7, "in_HSE06": {"coupling_eV_per_u½Å": 0.022, "coupling_taken_at": "Al_Si–Al_Si(+1)", "Sommerfeld_factor_at_300_K": 1.0, "coefficient_at_300_K_cm³_per_s": 7.2e-10, "cross_section_cm²": {"150 K": 2.7e-17, "450 K": 2.8e-16}, "its_activation_energy_near_300_K_eV": 0.06}}, "agreement_between_methods": {"the_level_lies": {"in the gap's lower half": "HSE06, DD-r²SCAN and HISS", "outside the gap": "r²SCAN"}, "the_lower_barrier_on_the_curves_is": {"the hole's": "HSE06, DD-r²SCAN, HISS and r²SCAN"}, "the_electron's_capture_is": {"inverted": "HSE06, DD-r²SCAN, HISS and r²SCAN"}, "the_hole's_capture_is": {"not inverted": "HSE06, HISS and r²SCAN", "inverted": "DD-r²SCAN"}, "range_of_λ_among_the_hybrids_as_percent_of_its_mean": 34}, "atoms_in_HSE06": {"orbital_that_takes_the_carrier": "By Löwdin's projections at x = 0.5 and one k-point, which can make like atoms differ, it has 38% on O4 (mostly p), 26% on O5 (mostly p) and 9% on O8 (mostly p), and 8% on the half of the atoms that is furthest from the defect.", "bonds_and_near_distances_that_change_most_Å_from_+1_to_0": ["O4–O5 2.52 → 2.85", "O6–Al1 1.884 → 1.984", "O4–Si1 1.659 → 1.583", "Si2–O5 1.654 → 1.600", "O4–Al1 1.737 → 1.689", "O2–Al1 1.653 → 1.683", "O8–Si3 1.633 → 1.604"], "columns": "atom | place at x = 0, in Å from the defect's middle | move to x = 1, in Å | moments at x = 0 and 1, in μB | Bader charges likewise", "nearest_atoms": ["Al1 | -0.33 1.38 0.77 | -0.13 0.14 0.10 | 0.01 0.00 | 2.59 2.58", "Al2 | 0.33 -1.38 -0.77 | -0.09 0.07 0.08 | 0.00 0.00 | 2.58 2.58", "O1 | -0.62 -2.34 -1.70 | -0.01 0.03 0.04 | 0.00 0.00 | -1.68 -1.68", "O2 | 1.14 1.51 1.53 | -0.04 0.06 -0.02 | 0.01 0.00 | -1.67 -1.68", "O3 | 1.20 -1.72 0.61 | -0.01 0.00 0.01 | 0.00 0.00 | -1.67 -1.67", "O4 | -1.19 2.78 0.21 | 0.08 0.14 -0.02 | 0.49 0.00 | -1.25 -1.68", "O5 | -1.69 0.79 1.68 | 0.09 -0.13 0.17 | 0.33 0.00 | -1.40 -1.67", "O6 | -0.12 0.39 -0.82 | -0.06 0.05 0.05 | 0.00 0.00 | -0.85 -0.82", "O7 | 1.16 0.07 -1.50 | -0.06 0.04 0.05 | 0.00 0.00 | -0.90 -0.94", "Si1 | -2.22 3.34 -0.96 | 0.11 0.02 0.02 | 0.01 0.00 | 3.34 3.34", "Si2 | -3.04 1.00 2.61 | 0.08 -0.09 0.03 | 0.01 0.00 | 3.35 3.34", "O8 | -1.21 3.87 -2.09 | -0.08 0.03 -0.14 | 0.07 0.00 | -1.62 -1.68", "Si3 | -0.65 5.28 -2.71 | -0.04 0.02 -0.04 | 0.00 0.00 | 3.35 3.35"]}, "curves_in_HSE06": {"columns": "x | Q in u½Å | the cell's energy in eV above its own minimum, of Al_Si–Al_Si(+1) | of Al_Si–Al_Si(0). Brackets mark a point that the curve leaves out, as one charge's electrons are changing their state there or before it, and a dash one that wasn't obtained.", "points": ["-1.68 | -5.09 | 2.618 | 7.772", "-1.27 | -3.84 | 1.416 | 5.482", "-0.86 | -2.61 | 0.620 | 3.629", "-0.48 | -1.45 | 0.179 | 2.250", "0.00 | 0.00 | 0.000 | 1.012", "0.25 | 0.76 | 0.040 | 0.565", "0.50 | 1.51 | 0.142 | 0.250", "0.75 | 2.27 | (0.266) | 0.062", "1.00 | 3.02 | (0.384) | 0.000", "1.37 | 4.15 | (0.600) | 0.139", "1.78 | 5.37 | – | 0.600", "2.18 | 6.60 | – | 1.401", "2.61 | 7.89 | – | 2.599"]}, "host_crystal": {"primitive_cell_Å": ["4.9192 0.0000 0.0000", "-2.4596 4.2602 0.0000", "0.0000 0.0000 5.4160"], "supercell_matrix": [[-2, 1, 0], [-2, -3, 0], [2, 1, 2]], "nearest_image_Å": 13, "means_over_directions_in_r²SCAN": {"optical_permittivity": 2.4, "static_permittivity": 4.5, "mean_longitudinal_optical_phonon_meV": 124}, "masses_of_one_band_and_valley_in_HSE06": {"electron": {"density_of_states": 0.49, "harmonic_mean": 0.49}, "hole": {"density_of_states": 4.2, "harmonic_mean": 3.0}}}, "notes_on_the_results": {"notes_with_values_in_HSE06_unless_they_name_another_method": ["In r²SCAN the search's lowest Al_Si–Al_Si(+1) had a net spin of 3 μB, but that method's values here are at HSE06's spin.", "In r²SCAN the search's lowest Al_Si–Al_Si(0) had a net spin of 2 μB, but that method's values here are at HSE06's spin.", "In r²SCAN the level lies outside the gap, so one of the two charges would give up its carrier to a band.", "In r²SCAN part of the carrier's orbital lies far from the defect's middle, so its values may depend on the cell's size.", "A level that involves a strongly relaxed state can depend on the cell. "]}, "run_times": ["HSE06 relaxation and search for lower electronic states in our DFT code, 3 runs (144 atoms): 20 to 39 s each on one H100.", "HSE06 in our DFT code: both charges' relaxations, the points of both curves, and the searches for lower electronic states (144 atoms): 171 s on one H100.", "HSE06 relaxation of the perfect supercell, and band edges in the primitive cell, in our DFT code (144 atoms): 15 s on one H200.", "HSE06 electron–phonon couplings with the band edges in our DFT code (144 atoms): 127 s on one H100.", "DD-r²SCAN in our DFT code: both charges' relaxations, the points of both curves, and the searches for lower electronic states (144 atoms): 207 s on one H100.", "DD-r²SCAN relaxation of the perfect supercell, and band edges in the primitive cell, in our DFT code (144 atoms): 14 s on one H200.", "HISS in our DFT code: both charges' relaxations, the points of both curves, and the searches for lower electronic states (144 atoms): 178 s on one H100.", "HISS relaxation of the perfect supercell, and band edges in the primitive cell, in our DFT code (144 atoms): 24 s on one H200.", "r²SCAN in our DFT code: both charges' relaxations, the points of both curves, and the searches for lower electronic states (144 atoms): 521 s on 32 vCPUs (AMD EPYC 9755).", "r²SCAN relaxation of the perfect supercell, and band edges in the primitive cell, in our DFT code (144 atoms): 10 s on 32 vCPUs (AMD EPYC)."]}